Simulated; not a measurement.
{"formula": "Rb3SrCe2O6", "space_group": "C2/m", "property": "plasma frequency and Fermi velocity", "method": {"name": "r²SCAN+U (U = 1 eV on Ce)", "program": "The DFT code and BoltzTraP2 26.3.1", "known_error": "In our tests on 28 metals, its plasma frequencies missed the measured ones by 13% in the median and were mostly too high, most of all in the magnets Fe and FeSn, at 1.7 and 2.6 times the measured."}, "notes": ["BoltzTraP2 interpolated the bands from 709 irreducible k-points. The sums over the Fermi surface are at 300 K, without spin–orbit coupling. The plasma frequency is Drude's, unscreened. All electrons are taken to have one mean free path λ, which isn't calculated. Correlations that make electrons heavier are left out.", "These figures depend on the U, and this method can leave a real Mott insulator metallic.", "These are the figures of the magnetic order that is given, and can change much with that order.", "Where Ce's 4f states lie at the Fermi level, their correlation can make the real velocity and plasma frequency far lower.", "The remaining notes are on the crystal's structure and ground state.", "r²SCAN+U can choose the wrong magnetic order, or give one to a crystal that really has none."], "caution": "Some of these results are doubtful; see the notes after them.", "structure": {"cell": {"a": 6.324, "b": 10.948, "c": 6.854, "beta": 107.91}, "sites": [["Rb", "2a", 0, 0, 0], ["Rb", "4g", 0, 0.3369, 0], ["Sr", "2d", 0, 0.5, 0.5], ["Ce", "4h", 0, 0.1668, 0.5], ["O", "4i", 0.2032, 0, 0.6807], ["O", "8j", 0.2395, 0.3212, 0.6822]], "relaxed_in": "r²SCAN+U (U = 1 eV on Ce)", "starting_structure": "a guess, made by putting other elements into another crystal's structure, and relaxing or resizing it with learned potentials"}, "values": {"plasma_frequency_eV": 0.23, "rms_fermi_velocity_1e5_m_per_s": 0.22, "resistivity_times_mean_free_path_1e-16_ohm_m2": 207, "lowest_plasma_frequency_eV": 0.07, "highest_plasma_frequency_eV": 0.29, "resistivity_times_mean_free_path_along_best_axis_1e-16_ohm_m2": 141, "resistivity_times_mean_free_path_along_worst_axis_1e-16_ohm_m2": null, "spin_polarisation_of_current_percent": 100}, "ground_state": {"method": "r²SCAN+U", "program": "dft", "energy_above_hull_meV_per_atom": 0, "magnetic_order": "ferromagnetic", "kind_of_order_is_decided_in_this_method": false}, "notes_on_the_results": {"notes": ["The plasma frequency is 0.29 eV along a, 0.28 along b and 0.07 normal to the ab plane, with a root mean square of 0.23.", "The resistivity times λ is 141 × 10⁻¹⁶ Ω m² along a, 145 along b and 2100 normal to the ab plane, with a harmonic mean of 207. A product of over 999 isn't given as a value, since it is only rough, and the k-mesh's noise can make it far too low.", "The mean plasma frequency is 0.23 eV for the majority spin and 0.00 eV for the minority spin, which add in squares. In these sums the two spins have 0.80 and 0.00 states per eV and atom. With one relaxation time, the current's spin polarisation is 100%, in favour of the majority spin.", "A plasma frequency under 0.2 eV may be mostly the k-mesh's noise.", "The remaining notes are on the crystal's structure and ground state.", "The magnetic order is undecided, since the lowest states are too close to rank with confidence.", "The ground state's Fermi level lies less than 0.1 eV above a gap of about 2.4 eV, with 1 electron between them for every 12 atoms, and less than 0.1 eV below a gap of about 1.0 eV, with 1 hole between them for every 12 atoms.", "The crystal comes out as a metal with its U, which suits insulators: a U favours moments, and an order of charges or orbitals that would open a gap can be missed."]}, "run_times": {"this_property": ["r²SCAN+U single point with band energies, 5 runs (12 atoms, 8×8×8 k-mesh, spin-polarised): from 57 s (bands at 107 k-points) to 2.5 min (bands at 320 k-points) on 16 vCPUs, summing to 9.7 min.", "BoltzTraP2, band interpolation and Boltzmann transport, 3 runs (12 atoms, 2 bands): from 2 s (107 irreducible k-points) to 5 s (709 irreducible k-points) on 4 vCPUs (AMD EPYC), summing to 9 s.", "Together these used 2.6 vCPU-hours."]}}